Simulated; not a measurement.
{"film": "amorphous In–Ga–Zn oxide (In:Ga:Zn = 1:1:2)", "defect": "one N in place of an O", "series": "N atoms in place of O in amorphous In–Ga–Zn oxide (In:Ga:Zn = 1:1:2), from site to site", "method": "Plane-wave PAW DFT in our DFT code, at the one k-point (¼, ¼, ¼) and at the film's own fixed lattice. r²SCAN found the structures, with the middle of a smooth cutoff at 330 eV in the searches and then at 540 eV. HSE06, DD-PBE0 and HISS are single points at those structures, at 510 eV. DD-PBE0 has 1/ε∞ = 0.28 of exact exchange, by the film's calculated ε∞, and HISS is a double range-separated hybrid. An even number of electrons was relaxed without spin, and then tested for a lower magnetic state in r²SCAN, but not in the hybrids. \"HSE06, relaxed\" is no single point, but has each structure converged again in HSE06. At each charge DFT relaxed starting structures about the site. Where a first round of those gave a form of the wanted sort, with an even number of electrons, a learned potential proposed more. The lowest form of that sort was taken, which needn't be the lowest in the cell. Where hops were searched, it then settled, step by step, into any lower minimum that it reaches with its charge kept, either over less than 0.2 eV or, if that minimum is no hop away, by a way no higher than its lowest hop. The film wasn't annealed about it. At −1 it's the ion N³⁻ at the chosen O's site, or within 2.5 Å of it. At 0 that N has one hole, and at +1 it's bonded to a neighbouring O, wherever the two then lie. A lone N with two holes, or one that is bonded to several O, wasn't searched. A single hole counts as trapped if two atoms have at least 0.45 of its spin in r²SCAN, by Hirshfeld's moments. r²SCAN tends to spread a hole, and to distort the film too little about it. It may find none where a hybrid would, and the hybrids' single points may bind one too weakly. That, or a missed form, would make the correlation energy U too low. A formation energy has the Fermi level at the same method's conduction edge, counts N from ½N₂ and O from ½O₂ at rest, and has Kumagai and Oba's correction for a charge's images. A level (q/q′) is the Fermi level at which those charges' lowest forms tie. Unless they say otherwise, levels are counted from the same method's conduction edge in the perfect cell, with its atoms at rest, so a positive one is in the band. The valence edge is that cell's highest filled level, and a level under it means that the holes would rather be in the band. Two charges' forms may lie at different places, and what is calculated from both then includes the energy of that move. The edges are from a 2×2×2 mesh through Γ. Electrons that spread over more than a quarter of the atoms are the band's, and give no value. Atoms' charges and spins, lengths and harmonic wavenumbers are r²SCAN's, the last with all but the defect's own atoms held. A free energy adds the ideal gases, those atoms' modes and an O₂'s spin states, less the chosen O's three modes for each O of the film that those atoms include or replace, and no other change in the film's vibrations or edges. To see whether the glass itself had relaxed, each of r²SCAN's forms was undone and relaxed, which can miss a gain. A form one hop away wasn't, and may include one. It's the end of a hop that was recorded, and others may end lower. In, Ga and Zn count as bonded to O, F or N within 2.65, 2.35 and 2.5 Å, and to Cl within 0.35 more. Two anions are bonded within 2.1 Å, or 2.3 with Cl. A metal's count of O leaves out an added O₂. Its bond to O is broken or made if it passes that length by 0.15 Å on both sides. Coordinates are in Å from the middle of the defect's anions, or from the O that has most of a lone hole, as are a form's distances to the chosen site and to other forms. The film's change leaves out any atom that is added or taken out, with its bonds.", "film's_making": "The film is modelled by 8 cubic, periodic and stoichiometric cells of 162 atoms, with no surface and no hydrogen of their own. A learned potential cooled each from a melt, at 30 K/ps from 1,900 to 700 K, at no pressure. Most compositions were cooled more slowly, but those like this one then tend to crystallise. r²SCAN relaxed the cells to zero pressure, though a cube keeps a shear stress of about 1 GPa, and aged them: it put a vacancy (neutral, and +2) or a proton at each O, or a hydride beside each metal atom, relaxed, undid that and relaxed again, and kept any form that was over 0.04 eV lower with no O–O or metal–metal bond. A wider search can still find lower ones. A sputtered or ALD film isn't made so, and its structure may differ.", "known_errors": "At 30 sites of ten such defects in three compositions, r²SCAN's search was repeated with up to twice the starts and other random shakes. Of their 55 forms, 51 kept their energy within 0.05 eV. The other four differed by 0.3 to 0.5 eV (20 to 35% of r²SCAN's mean gap), two each way, so a search can miss a lower form. In cells four times as large, relaxed again in r²SCAN at the lower cutoff and with no new search, 55 formation energies moved by 0.13 eV, and 39 levels by 0.12 (root mean squares; both about 9% of that gap). Those of charged added O, of two holes and of two trapped electrons moved by up to 0.5. At the same structures, 16 r²SCAN levels differed in VASP by 0.04 eV, and 47 formation energies by 0.08 (root mean squares; 3 and 6% of that gap). From each method's conduction edge, 27 two-electron levels of added O, and of N, F or Cl in an O's place, lay on average 0.60 eV higher in r²SCAN than in the RPA with G₀W₀'s edge, and 0.42 higher in HSE06 (20 and 14% of G₀W₀'s gap). DD-PBE0's and HISS's differed from the RPA's by 2 and 4% of it (root mean squares).", "lab_check": "No energy or level of this defect in an amorphous film was compared with a measurement, so those and their trends with composition are unchecked. In crystals, the enthalpies of making Zn₃N₂, GaN and InN from their metals' oxides and N₂, with O₂ given off, were compared with measured ones, at 298 K and with r²SCAN's harmonic modes. HSE06's were 8% too low (0.39 eV for each N; a root mean square), which misses our bar of 0.2 eV, DD-PBE0's 8%, r²SCAN's 6% and HISS's 3%. HSE06's changes between metals were off by 22% of the measured changes, within our bar of 50%. In crystalline ZnO, the (0/−1) level's depth under the conduction edge was compared with a measured optical threshold. HSE06's was 45% too shallow (0.95 eV), which misses our bar of 0.3 eV, r²SCAN's 72%, DD-PBE0's 30% and HISS's 27%, though a threshold can overstate a level's depth. There HSE06 puts most of the neutral form's hole on N, as is observed. The level's change between oxides is unchecked. HSE06's gap of amorphous InGaZnO₄ is 21% under measured ones, and DD-PBE0's and HISS's are 8 to 9% over.", "cell": {"atoms": "In18 Ga18 Zn36 O90", "side_Å": 12.91, "film's_density_g/cm³": 5.67}, "site": "cell 7, site 108 (GaZn3), an O that was chosen at random, apart from its cell's others", "that_O_in_the_perfect_film": {"its_metals_(and_how_many_O_each_has)": "Ga at 1.88 Å (4 O), Zn at 2.02 Å (4 O), Zn at 2.07 Å (4 O), Zn at 2.08 Å (5 O)", "Bader_charge_e": -1.31, "electron's_potential_energy_over_the_mean_at_O_eV": -0.74, "atoms_within_3.5_Å_of_it_xyz": "O 0.00 0.00 0.00; Ga -0.06 -1.12 -1.50; Zn 1.75 0.08 1.01; Zn -0.05 2.01 -0.52; Zn -1.53 0.56 1.30; O -0.66 2.52 1.29; O -0.71 -0.18 -2.98; O -1.19 -2.53 -1.36; O -1.61 2.17 -1.57; O 1.57 -1.89 -2.00; O 1.48 -1.24 2.55; O 3.25 -0.14 -0.07; O -1.08 -0.44 3.06; O 1.61 2.77 -0.99; Zn -2.38 -2.41 0.24; O 1.78 1.59 2.45; Ga -2.26 0.75 -2.50; Ga -0.14 -2.13 2.73; O -3.06 -1.00 1.38"}, "cell's_gap_eV": {"r²SCAN": 1.4, "HSE06": 2.58, "DD-PBE0": 3.57, "HISS": 3.47, "HSE06, relaxed": 2.64}, "calculated_static_permittivity_in_the_correction": 11.5, "charges": [{"charge": "+1", "starting_structures": "42, of which 3 shared their charge with a band, or had no bond to hold it", "it_is": "N bonded to an O", "bonds": ["O–N at 1.521 Å"], "its_anions": [{"atom": "O", "its_metals_(and_how_many_O_each_has)": "Zn at 1.91 Å (4 O), In at 2.31 Å (6 O)", "Bader_charge_e": -0.86}, {"atom": "N", "its_metals_(and_how_many_O_each_has)": "Ga at 1.90 Å (3 O), Zn at 2.00 Å (3 O), Zn at 2.10 Å (3 O)", "Bader_charge_e": -0.91}], "from_the_chosen_site_Å": 1.04, "film's_change": {"furthest_move": "O by 1.59 Å", "move_over_0.5_Å": "5 O, 2 Zn and 1 In", "bonds_broken": "4 In–O and 1 Zn–O", "bonds_made": "1 In–O, 1 Ga–O and 4 Zn–O"}, "atoms_within_3.5_Å_xyz": "O 0.75 0.07 0.11; N -0.75 -0.07 -0.11; Zn -1.10 1.84 -0.57; Ga -0.95 -1.35 -1.49; Zn 1.37 0.74 1.79; Zn -2.18 0.42 1.34; In 2.11 1.49 -1.10; O 0.42 2.64 -1.35; O 0.68 -2.15 -2.01; O 0.36 -1.51 2.71; O -1.62 2.42 1.26; O -1.65 -0.44 -3.01", "its_own_atoms'_wavenumbers_cm⁻¹": [781, 667, 473, 420, 305, 245], "highest_filled_Kohn–Sham_level,_where_it's_over_the_valence_edge_and_lies_at_the_defect,_from_the_conduction_edge_eV": {"r²SCAN": -0.83, "HSE06": -1.86, "DD-PBE0": -2.84, "HISS": -2.73, "HSE06, relaxed": -1.76}, "formation_energy_eV": {"r²SCAN": 6.03, "HSE06": 6.26, "DD-PBE0": 6.7, "HISS": 6.85, "HSE06, relaxed": 6.25}, "of_which_the_images'_correction_in_r²SCAN_eV": 0.09, "to_add_for_a_free_energy_eV": {"against": "1 bar of N₂ and 0.2 bar of O₂"}}, {"charge": "0", "starting_structures": "7, of which 1 shared their charge with a band, or had no bond to hold it", "its_anions": [{"atom": "N", "its_metals_(and_how_many_O_each_has)": "Ga at 1.92 Å (3 O), Zn at 1.98 Å (4 O), Zn at 2.00 Å (3 O), Zn at 2.12 Å (3 O)", "Bader_charge_e": -1.26, "spin": 0.58}], "atoms_with_at_least_0.1_of_the_hole's_spin": [{"atom": "N", "its_metals_(and_how_many_O_each_has)": "Ga at 1.92 Å (3 O), Zn at 1.98 Å (4 O), Zn at 2.00 Å (3 O), Zn at 2.12 Å (3 O)", "Bader_charge_e": -1.26, "spin": 0.58, "is_the_defect's_own_atom": true}], "from_the_chosen_site_Å": 0.06, "film's_change": {"furthest_move": "O by 0.12 Å"}, "atoms_within_3.5_Å_xyz": "N 0.00 0.00 0.00; Ga -0.02 -1.13 -1.55; Zn -1.50 0.48 1.20; Zn 1.76 0.13 0.94; Zn 0.02 2.06 -0.47; O -0.58 2.63 1.27; O -1.49 2.13 -1.59; O -0.66 -0.20 -3.04; O -1.17 -2.54 -1.45; O 1.52 -1.20 2.49; O 1.61 -1.91 -2.06; O -1.05 -0.44 3.03; O 3.31 -0.13 -0.07; Zn -2.33 -2.41 0.18; O 1.68 2.76 -1.05; Ga -2.19 0.72 -2.52; Ga -0.10 -2.11 2.69; O 1.84 1.62 2.43; O -0.96 -3.01 1.40", "formation_energy_eV": {"r²SCAN": 4.46, "HSE06": 4.68, "DD-PBE0": 4.7, "HISS": 4.79, "HSE06, relaxed": 4.64}}, {"charge": "−1", "starting_structures": "25", "it_is": "a nitride ion", "its_anions": [{"atom": "N", "its_metals_(and_how_many_O_each_has)": "Ga at 1.87 Å (3 O), Zn at 1.89 Å (2 O), Zn at 1.95 Å (4 O), Zn at 2.00 Å (3 O)", "Bader_charge_e": -1.57}], "from_the_chosen_site_Å": 0.11, "film's_change": {"furthest_move": "O by 0.80 Å", "move_over_0.5_Å": "1 O and 1 Zn", "bonds_broken": "1 Zn–O", "bonds_made": "1 Ga–O"}, "atoms_within_3.5_Å_xyz": "N 0.00 0.00 0.00; Ga -0.09 -1.05 -1.54; Zn 1.73 -0.45 0.63; Zn -1.45 0.50 1.20; Zn 0.10 1.94 -0.45; O -0.51 2.69 1.29; O -1.49 2.25 -1.53; O -1.22 -2.48 -1.43; O -0.71 -0.12 -3.04; O 1.59 -1.82 -2.01; O 1.54 -1.16 2.51; O -1.04 -0.40 3.07; Zn -2.31 -2.33 0.25; O 3.39 -0.13 -0.08; Ga -2.19 0.85 -2.45; Ga -0.10 -2.05 2.73; O 1.69 2.84 -1.01", "its_own_atoms'_wavenumbers_cm⁻¹": [696, 616, 445], "highest_filled_Kohn–Sham_level,_where_it's_over_the_valence_edge_and_lies_at_the_defect,_from_the_conduction_edge_eV": {"r²SCAN": -1.09, "HSE06": -2.14, "DD-PBE0": -3.11, "HISS": -2.94, "HSE06, relaxed": -2.15}, "formation_energy_eV": {"r²SCAN": 3.3, "HSE06": 3.07, "DD-PBE0": 2.68, "HISS": 2.88, "HSE06, relaxed": 3.04}, "of_which_the_images'_correction_in_r²SCAN_eV": 0.13, "to_add_for_a_free_energy_eV": {"against": "1 bar of N₂ and 0.2 bar of O₂", "100 °C": -0.04}}], "between_the_charges'_forms_in_r²SCAN_Å": {"+1 and 0": 1.1, "+1 and −1": 1.1, "0 and −1": 0.1}, "levels_from_the_conduction_edge_eV": {"(+1/−1)": {"r²SCAN": -1.36, "HSE06": -1.59, "DD-PBE0": -2.01, "HISS": -1.99, "HSE06, relaxed": -1.61}, "(+1/0)": {"r²SCAN": -1.57, "HSE06": -1.58, "DD-PBE0": -2.0, "HISS": -2.06, "HSE06, relaxed": -1.61}, "(0/−1)": {"r²SCAN": -1.16, "HSE06": -1.6, "DD-PBE0": -2.02, "HISS": -1.91, "HSE06, relaxed": -1.6}}, "those_levels_over_the_valence_edge_eV": {"(+1/−1)": {"r²SCAN": 0.04, "HSE06": 0.98, "DD-PBE0": 1.56, "HISS": 1.48, "HSE06, relaxed": 1.03}, "(+1/0)": {"r²SCAN": -0.17, "HSE06": 1.0, "DD-PBE0": 1.57, "HISS": 1.4, "HSE06, relaxed": 1.02}, "(0/−1)": {"r²SCAN": 0.24, "HSE06": 0.97, "DD-PBE0": 1.55, "HISS": 1.56, "HSE06, relaxed": 1.03}}, "correlation_energy_U,_the_second_electron's_level_less_the_first's_eV": {"r²SCAN": 0.41, "HSE06": -0.03, "DD-PBE0": -0.02, "HISS": 0.16, "HSE06, relaxed": 0.01}, "stablest_of_these_charges_at_the_conduction_edge,_before_any_hop": {"r²SCAN": "−1", "HSE06": "−1", "DD-PBE0": "−1", "HISS": "−1", "HSE06, relaxed": "−1"}, "those_methods_agree_on_it": true, "notes": ["At charge −1, the film doesn't go back once the defect is undone, but in r²SCAN stays 0.07 eV over where it began.", "In r²SCAN the level (+1/0) is under the valence edge, so that charge's holes would rather be in the band."], "note_on_the_runs": "A run of rough relaxations has up to four, with the time of all and the steps of the longest.", "run_times": ["rough r²SCAN relaxations of a search, in our DFT code, 41 runs (162 atoms): 141 to 3,096 s each on 4 vCPUs (AMD EPYC, Intel Xeon).", "relaxations with a learned potential, and not DFT, 2 runs (162 atoms): 3 to 8 s each on one shared H100.", "r²SCAN relaxation and single point, in our DFT code, 4 runs (162 atoms): 280 to 580 s each on 8 vCPUs (Intel Xeon).", "single points in HSE06, DD-PBE0, HISS, with the search for lower states, in our DFT code, 3 runs (162 atoms): 48 to 116 s each on one H100.", "HSE06 relaxation and single point, in our DFT code, 3 runs (162 atoms): 25 to 47 s each on one H100.", "r²SCAN force constants by finite differences, in our DFT code, 3 runs (162 atoms): 149 to 767 s each on 8 vCPUs (AMD EPYC, Intel Xeon).", "the molecule N₂ in each method, with its modes, in our DFT code (2 atoms): 185 s on 8 vCPUs (Intel Xeon).", "the molecule O₂ in each method, in our DFT code (2 atoms): 54 s on one H200.", "rough r²SCAN relaxations of a search, in our DFT code (162 atoms): 50 s on 8 vCPUs (AMD EPYC).", "r²SCAN relaxation and single point, in our DFT code (162 atoms): 19 s on one H200.", "single points in HSE06, DD-PBE0, HISS, with the search for lower states, in our DFT code (162 atoms): 43 s on one H200.", "HSE06 relaxation and single point, in our DFT code (162 atoms): 20 s on one H200.", "single points in r²SCAN, HSE06, DD-PBE0, HISS, with the search for lower states, in our DFT code (162 atoms): 115 s on one H200.", "single points in HSE06, with the search for lower states, in our DFT code (162 atoms): 37 s on one H200."]}